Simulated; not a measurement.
{"formula": "BaCaSnSb2", "space_group": "Cmc2_1", "property": "Bader charges", "method": {"name": "r²SCAN+rVV10, with Bader's analysis of the density", "program": "our DFT code", "known_error": "In our tests on over 100 crystals, our DFT code's and VASP's mean charges of an element differed by 0.01 e in the median, and by about 0.3 e at most, in perchlorates, where our DFT code's match a calculation with all the electrons."}, "notes": ["Sites are numbered by element in the order of the structure's list, and are given only where an element's atoms differ by 0.05 e or more.", "A Bader charge is not an oxidation state: in a salt it's usually smaller, and in an alloy it also counts how the atoms share the space.", "Our own script averages the atoms' charges, and gives any maximum of the density on a bond between two like atoms of a non-metal or metalloid to those atoms.", "The values leave out spin–orbit coupling.", "The remaining notes are on the crystal's structure and ground state.", "The ground state's two gaps alone don't show whether spin–orbit coupling has inverted the bands.", "With spin–orbit coupling a gap in r²SCAN+rVV10 is usually too narrow, unless the bands are inverted, so it needn't be nearer the real one than the gap without."], "caution": "The crystal's structure or ground state is in some doubt; see the notes after the results.", "values": {"mean_charges_e": {"Ba": 1.31, "Ca": 1.41, "Sn": 0.02, "Sb": -1.37}, "charges_of_unlike_sites_e": {"Sb1": -1.56, "Sb2": -1.18}, "mean_basin_volumes_Å3": {"Ba": 30.6, "Ca": 15.6, "Sn": 32.2, "Sb": 48.1}}, "structure": {"cell": {"a": 4.923, "b": 20.054, "c": 7.078}, "sites": [["Ba", "4a", 0, 0.2084, 0], ["Ca", "4a", 0, 0.4261, 0.107], ["Sn", "4a", 0, 0.0443, 0.2737], ["Sb", "4a", 0, 0.1671, 0.5112], ["Sb", "4a", 0, 0.4176, 0.5556]], "relaxed_in": "r²SCAN+rVV10", "starting_structure": "a calculated one from the Open Quantum Materials Database"}, "ground_state": {"method": "r²SCAN+rVV10", "program": "our DFT code", "energy_above_hull_meV_per_atom": 62, "magnetic_order": "none"}, "notes_on_the_results": {"notes": ["The remaining notes are on the crystal's structure and ground state.", "In r²SCAN+rVV10, a gap as narrow as this crystal's is often half the real one, or less."]}, "run_times": {"this_property": ["Our DFT code, r²SCAN+rVV10 single point with Bader charges (10 atoms, 144 k-points): 52 s on 4 vCPUs (AMD EPYC)."]}}